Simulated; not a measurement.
{"formula": "YBO2Se", "space_group": "Cmc2_1", "property": "point defect", "of": {"defect": "Mg on Y's site"}, "method": {"name": "HSE06 supercell at one k-point, with the atoms held where r²SCAN left them after a search in PBEsol, and corrected for its size", "program": "VASP 6.6.1, with our DFT code for the band gap and the permittivities, and pydefect 0.10.1 for the correction", "known_error": "Only two deep acceptors' levels were checked, which were 0.06 and 0.13 eV deeper than measured; it binds localised holes less deeply than our study in r²SCAN, by up to 2 eV in the widest gaps."}, "notes": ["Charges from +1 to −1 were calculated, in a supercell of 50 atoms whose images lie 9.7 Å apart. There, at one mean-value k-point, away from Γ, VASP relaxed ten defect structures with PBEsol, and then, with r²SCAN, the best at each charge that the defect held. A relaxation stops, often at its first step in the second functional, once it is predicted to gain under 4 meV more in the first or 8 meV in the second, and that gain is counted. One that runs out of steps may have up to 50 meV left. The size correction (after Kumagai and Oba) uses a static permittivity of 6.2 to 11.4 by axis.", "Only the nearest neighbours are listed, so longer bonds may be left out.", "The remaining notes are on the crystal's structure and ground state.", "The gap in r²SCAN is typically 20 to 30% too narrow, by our tests."], "caution": "Some of these results are doubtful; see the notes after them.", "structure": {"cell": {"a": 5.635, "b": 16.49, "c": 4.18}, "sites": [["Y", "4a", 0, 0.1805, 0], ["B", "4a", 0, 0.0403, 0.4118], ["O", "4a", 0, 0.0315, 0.0808], ["O", "4a", 0, 0.116, 0.5155], ["Se", "4a", 0, 0.31, 0.5076]], "relaxed_in": "r²SCAN", "starting_structure": "a calculated one from the Open Quantum Materials Database"}, "values": {"host_band_gap_eV": 3.28, "stable_charges": [0, -1], "further_charges_may_be_stable": true, "transition_levels": [{"charges": "0/-1", "above_valence_band_eV": null, "below_conduction_band_eV": null}]}, "ground_state": {"method": "r²SCAN", "program": "our DFT code", "energy_above_hull_meV_per_atom": 0, "magnetic_order": "none"}, "notes_on_the_results": {"notes": ["VASP then ran HSE06 on two of the defect's structures and on the perfect cell, with the atoms held. Those are the states that were stable in r²SCAN or might become so, and the hybrid hasn't tested any other charge. The valence-band top is the perfect cell's highest level, moved by r²SCAN's step from its k-point to the true top, and the gap of 3.3 eV is HSE06's by our DFT code.", "As the Fermi level rises through the gap, the defect's charge goes from 0 to −1. (0/−1) isn't settled: at a charge of 0, the study in r²SCAN, with self-interaction taken out, traps its hole, and the hybrid binds it less than that study does, and by under 0.6 eV if at all, on a structure from that study. It isn't known whether the defect can turn positive.", "Counting from the valence-band top, the study from r²SCAN's energies, in the same gap, has (0/−1) at 0.91 eV. That study's energy at a charge of 0 isn't plain r²SCAN's, whose self-interaction tends to spread a carrier. The trapped hole's energy is taken from its orbital, as calculated in the same structure without that carrier.", "At a charge of −1, it has 3 O at 2.06 to 2.48 Å and 3 Se at 2.77 to 2.94 Å, where Y had 3 O at 2.29 to 2.48 Å and 4 Se at 2.82 to 3.01 Å (of which 1 Se is now 3.33 Å away).", "With self-interaction taken out, the study in r²SCAN traps a hole 0.91 eV from the valence-band top, at a charge of 0. Methods can differ by half an eV or more on such a carrier, even on one structure.", "These further numbers aren't settled. A state at a charge of 0 isn't counted, since a carrier is bound less than in r²SCAN with its self-interaction taken out. If it is counted, then by HSE06's own states, at 0 and −1, (0/−1) lies 0.42 eV above the valence-band top.", "No starting structure put a second hole into the first one's distortion, so a state with two may lie lower than any here, which would deepen its level or add one.", "HSE06 often makes so wide a gap too narrow, by a few tenths of an eV or, in the widest, by over 2 eV, so levels may lie further from one edge or both than is given, and one just inside the true gap may be missed."]}, "run_times": {"this_property": ["Our DFT code, r²SCAN single point (10 atoms, 48 k-points): 8 s on 4 vCPUs (AMD EPYC).", "Our DFT code, HSE06 single point with band energies (10 atoms, 48 k-points, bands at 2 k-points): 8.1 min on 16 vCPUs (AMD EPYC).", "Our DFT code, r²SCAN single point with band energies (10 atoms, 105 k-points, bands at 4 k-points): 11 s on 4 vCPUs (AMD EPYC).", "Our DFT code, r²SCAN DFPT Γ-point phonons, permittivity and Born charges with their ground state (10 atoms, 48 k-points, further k-points of its own for the field's response): 30 s on 16 vCPUs (AMD EPYC).", "pydefect, finite-size charge corrections, 20 runs: 2 to 4 s each on 4 vCPUs, summing to 56 s.", "Its runs, timed or not, include those on the perfect crystal, and the semilocal search for the defect's structures."]}}